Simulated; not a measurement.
{"formula": "MnRhPtCu", "space_group": "Pmmm", "property": "plasma frequency and Fermi velocity", "method": {"name": "r²SCAN", "program": "The DFT code and BoltzTraP2 26.3.1", "known_error": "In our tests on 28 metals, its plasma frequencies missed the measured ones by 13% in the median and were mostly too high, most of all in the magnets Fe and FeSn, at 1.7 and 2.6 times the measured."}, "notes": ["BoltzTraP2 interpolated the bands from 2082 irreducible k-points. The sums over the Fermi surface are at 300 K, without spin–orbit coupling. The plasma frequency is Drude's, unscreened. All electrons are taken to have one mean free path λ, which isn't calculated. Correlations that make electrons heavier are left out.", "These are the figures of the magnetic order that is given, and can change much with that order.", "The remaining notes are on the crystal's structure and ground state.", "r²SCAN can give a metal moments that are too large, or that the real one lacks, and can choose the wrong order."], "values": {"plasma_frequency_eV": 4.34, "rms_fermi_velocity_1e5_m_per_s": 3.91, "resistivity_times_mean_free_path_1e-16_ohm_m2": 11.4, "lowest_plasma_frequency_eV": 3.79, "highest_plasma_frequency_eV": 4.84, "resistivity_times_mean_free_path_along_best_axis_1e-16_ohm_m2": 9.13, "resistivity_times_mean_free_path_along_worst_axis_1e-16_ohm_m2": 15.3}, "structure": {"cell": {"a": 3.596, "b": 3.851, "c": 3.945}, "sites": [["Mn", "1a", 0, 0, 0], ["Rh", "1f", 0.5, 0.5, 0], ["Pt", "1d", 0.5, 0, 0.5], ["Cu", "1g", 0, 0.5, 0.5]], "relaxed_in": "r²SCAN", "starting_structure": "a calculated one from the Alexandria database"}, "ground_state": {"method": "r²SCAN", "program": "dft", "energy_above_hull_meV_per_atom": 55, "magnetic_order": "antiferromagnetic"}, "notes_on_the_results": {"notes": ["The plasma frequency is 4.84 eV along b, 4.33 along c and 3.79 along a, with a root mean square of 4.34. On their own k-mesh, these sums have 0.65 states per eV and atom at the Fermi level.", "The resistivity times λ is 9.13 × 10⁻¹⁶ Ω m² along b, 11.3 along c and 15.3 along a, with a harmonic mean of 11.4."]}, "run_times": {"this_property": ["r²SCAN single point with band energies, 11 runs (8 atoms, 784 k-points, spin-polarised): from 15 s (bands at 124 k-points) to 31 s (bands at 320 k-points) on 16 vCPUs (AMD EPYC), summing to 4.6 min.", "BoltzTraP2, band interpolation and Boltzmann transport, 4 runs (8 atoms): from 8 s (16 bands, 124 irreducible k-points) to 26 s (20 bands, 2,082 irreducible k-points) on 4 vCPUs (AMD EPYC), summing to 65 s.", "Together these used 78 vCPU-minutes."]}}